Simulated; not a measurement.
{"title": "On amorphous AlOF, one Al atom takes 2 NMe₂ in exchange for the surface's halide", "sort": "ligand exchange", "process": "A model of a step in thermal atomic layer etching. Materials and reagents are varied systematically, so this pair needn't be a known or workable etch.", "surface": "amorphous AlOF. The reacting atom is one of the top Al atoms, chosen for its bonds to F. As prepared it has 4 F and 2 O as neighbours, of which 1 F is terminal. But the starting surface here is a rebuilt form that a search found, 0.21 eV below the prepared one in r²SCAN+rVV10, in which the Al atom has 4 F and 2 O as neighbours. An O and an F have also traded sites about 5 Å from that atom, which gives 0.05 eV of that gain.", "notation": "Each energy is that of its equation's right side less the left, so it's negative where energy is released. What isn't in square brackets is a gas. NMe₂ is dimethylamide.", "series": [{"series": "On fluorides and fluorinated surfaces, a metal atom takes 2 NMe₂ in exchange for the surface's halide", "what_changes": "the surface", "here": "amorphous AlOF"}, {"series": "On amorphous AlOF, one Al atom takes 2 of an anionic ligand in exchange for the surface's halide", "what_changes": "the ligand", "here": "NMe₂"}, {"series": "On amorphous AlOF, one Al atom takes one NMe₂ after another", "what_changes": "their number", "here": 2}], "method": {"slab": "The slab is the lowest of 16 melts that were quenched within about 25 ps by the learned potential PET-MAD with D3(BJ). Both its sides were relaxed in r²SCAN+rVV10 before its lowest atoms were held. For this record DFT relaxed all but the 50 held atoms of the slab's 108 (Al₃₆O₃₆F₃₆), in a periodic cell of 11.80 by 11.80 Å at 90° (1.39 nm²) that is 30 Å high.", "dft": "Plane-wave PAW DFT in our DFT code, with a cutoff of 570 eV (around which the plane waves fade out), the Γ point alone, Gaussian smearing of 0.02 eV and a dipole correction. Each gas is one molecule in a box, at the same cutoff. Structures were converged on r²SCAN+rVV10's own forces, to 0.03 eV/Å unless a doubt says otherwise, by our optimiser, in which a learned potential only chooses the next point. Each energy is then a single point with a search for lower electronic states, magnetic ones included. The values in HSE06-D3(BJ), rev-vdW-DF2, RPBE and ωB97M-V are such single points on r²SCAN+rVV10's structures, and not those methods' own minima or saddles. RPBE has no dispersion term, so can put a state that dispersion binds, as it does a large adsorbed molecule, far too high.", "search": "Each changed surface was searched with the potential PET-MAD-S 1.6, learned from r²SCAN without spin, with D3(BJ) added, in 432 to 672 relaxations from random starts, short hot dynamics, ligands placed anew and hops of anions. Only forms in which every ligand is whole and bonded to the reacting atom, and no other metal atom has moved by over 1.6 Å, were counted. Those counts include a deeper search, from new starts and with more moves of anions, for the starting surface, the surface with 1 NMe₂ on its Al atom and 1 F fewer, the surface with 2 NMe₂ on its Al atom and 2 F fewer and the surface without its Al atom and 3 F. The prepared surface stays the start unless DFT puts another form over 0.1 eV lower. A further search began from a form of the state before that DFT had relaxed. The vacancy was also searched without the limit on moves. More starts were then made from these states' forms and their relatives' (with other ligands, or more or fewer, on this slab or a like one), and most were first relaxed and ranked with a second learned potential. Such a start led DFT to the given form of [the starting surface], [the surface with 1 NMe₂ on its Al atom and 1 F fewer], [the surface without its Al atom and 3 F] and [the surface without its Al atom and 3 F, with its other metal atoms free to change sites]. This record's counts and times leave out that ranking, and the starts that weren't kept. Molecules' shapes and spins were searched with the learned potential OrbMol-v2. DFT relaxed the lowest one or few of each, and its own lowest is given. A lower form may exist."}, "known_errors": ["This sort missed our check against the temperatures at which chlorosilanes and TiCl₄ begin to etch fluoride powders, which tests only an order. Over 17 cases, the energy of an atom's whole removal from one flat face in r²SCAN+rVV10 put 28 of 38 like pairs (74%) in the measured order, where the mark was 75% and chance gives 50%. Those cases rest on seven slabs, and no other ligand or sort of surface was tested.", "A search with twice the effort and another seed led DFT to a form of one of the changed surfaces over 0.1 eV lower in 11 of 46 repeated cases (by up to 1.33 eV). Those repeats were made without any deeper search. On halides, slabs with 1.5 to 2.1 times the atoms changed 12 cases' energies by 0.076 eV on average (2.1% of their mean size), and by at most 0.22. VASP, on the same structures and where it found the same total moments, changed 26 cases' energies by 0.035 eV on average (1.3% of their mean size), and by at most 0.18. A finer k-mesh changed 24 cases' energies by 0.007 eV on average (0.2% of their mean size), and by at most 0.08.", "With two or more ligands on the atom, one search alone can miss a far lower form. ", "Molecules and crystals passed our check of the changes between like cases, against measured or tabulated enthalpies, which include the vibrations that these energies lack. r²SCAN+rVV10's mean errors, with their shares of the enthalpies' mean size, were 0.17 eV (5%) for 19 sublimations of halides, 0.10 eV (9%) for 13 gaseous dimers and adducts, 0.31 eV (33%) for 9 gas reactions that each exchange two to four F for Cl (half of it from InF₃ alone) and 0.33 eV (35%) for 4 reactions that form gaseous acetylacetonates. In the first two groups its values mostly lie above the enthalpies. On r²SCAN+rVV10's structures the four shares were 4, 8, 50 and 52% in HSE06-D3(BJ); 11, 10, 39 and 46% in rev-vdW-DF2; 43, 42, 41 and 53% in RPBE; 4, 5, 35 and 24% in ωB97M-V.", "Energies are electronic ones, extrapolated to no smearing, with no zero-point, thermal or entropy terms and no spin–orbit coupling. They hold for this slab and coverage, and the slab's size wasn't varied for this case.", "These are differences between minima. No barrier was calculated, nor any decomposition of the ligands, and each gas is the one written molecule, though some would condense or form larger ones."], "doubts": ["An amorphous surface has many unlike sites, and this is one site of one small model."], "values": [{"quantity": "energy to take up the last ligand from its acid", "definition": "[the surface with 1 NMe₂ on its Al atom and 1 F fewer] + HNMe₂ → [the surface with 2 NMe₂ on its Al atom and 2 F fewer] + HF", "eV": {"r²SCAN+rVV10": 1.05, "HSE06-D3(BJ)": 0.96, "rev-vdW-DF2": 0.89, "RPBE": 1.36, "ωB97M-V": 0.96}, "agreement": "The 4 methods with dispersion agree on the sign, and span 0.16 eV, or 15% of r²SCAN+rVV10's value. RPBE, without dispersion, has the same sign as r²SCAN+rVV10."}, {"quantity": "energy for the atom to leave with its ligands", "definition": "[the surface with 2 NMe₂ on its Al atom and 2 F fewer] → [the surface without its Al atom and 3 F] + AlF(NMe₂)₂", "eV": {"r²SCAN+rVV10": 5.8, "HSE06-D3(BJ)": 5.56, "rev-vdW-DF2": 4.92, "RPBE": 2.25, "ωB97M-V": 5.78}, "agreement": "The 4 methods with dispersion agree on the sign, and span 0.88 eV, or 15% of r²SCAN+rVV10's value. RPBE, without dispersion, has the same sign as r²SCAN+rVV10."}, {"quantity": "energy for the atom to leave as its plain halide", "definition": "[the starting surface] → [the surface without its Al atom and 3 F] + AlF₃", "eV": {"r²SCAN+rVV10": 5.57, "HSE06-D3(BJ)": 5.24, "rev-vdW-DF2": 4.59, "RPBE": 2.79, "ωB97M-V": 5.41}, "agreement": "The 4 methods with dispersion agree on the sign, and span 0.98 eV, or 18% of r²SCAN+rVV10's value. RPBE, without dispersion, has the same sign as r²SCAN+rVV10."}, {"quantity": "energy of the whole removal from this site", "definition": "[the starting surface] + 2 HNMe₂ → [the surface without its Al atom and 3 F] + AlF(NMe₂)₂ + 2 HF", "eV": {"r²SCAN+rVV10": 7.58, "HSE06-D3(BJ)": 7.12, "rev-vdW-DF2": 6.5, "RPBE": 4.9, "ωB97M-V": 7.36}, "agreement": "The 4 methods with dispersion agree on the sign, and span 1.08 eV, or 14% of r²SCAN+rVV10's value. RPBE, without dispersion, has the same sign as r²SCAN+rVV10."}, {"quantity": "energy of the vacancy's healing", "definition": "[the surface without its Al atom and 3 F] → [the surface without its Al atom and 3 F, with its other metal atoms free to change sites]", "eV": {"HSE06-D3(BJ)": -0.72, "rev-vdW-DF2": -0.57, "RPBE": -0.14, "ωB97M-V": -0.73}}, {"quantity": "dimerisation energy of the product", "definition": "2 AlF(NMe₂)₂ → (AlF(NMe₂)₂)₂", "eV": {"r²SCAN+rVV10": -2.74, "HSE06-D3(BJ)": -2.65, "rev-vdW-DF2": -2.45, "RPBE": -1.69, "ωB97M-V": -2.69}, "agreement": "The 4 methods with dispersion agree on the sign, and span 0.29 eV, or 11% of r²SCAN+rVV10's value. RPBE, without dispersion, has the same sign as r²SCAN+rVV10."}, {"quantity": "energy to take up the last ligand from another reagent", "definition": "[the surface with 1 NMe₂ on its Al atom and 1 F fewer] + Ga(NMe₂)₃ → [the surface with 2 NMe₂ on its Al atom and 2 F fewer] + GaF(NMe₂)₂", "eV": {"r²SCAN+rVV10": 0.32, "HSE06-D3(BJ)": 0.27, "rev-vdW-DF2": 0.2, "RPBE": 0.45, "ωB97M-V": 0.26}, "agreement": "The 4 methods with dispersion agree on the sign, and span 0.12 eV, or 38% of r²SCAN+rVV10's value. RPBE, without dispersion, has the same sign as r²SCAN+rVV10."}, {"quantity": "energy of the whole removal from this site by that reagent", "definition": "[the starting surface] + 2 Ga(NMe₂)₃ → [the surface without its Al atom and 3 F] + AlF(NMe₂)₂ + 2 GaF(NMe₂)₂", "eV": {"r²SCAN+rVV10": 6.11, "HSE06-D3(BJ)": 5.75, "rev-vdW-DF2": 5.12, "RPBE": 3.07, "ωB97M-V": 5.97}, "agreement": "The 4 methods with dispersion agree on the sign, and span 0.99 eV, or 16% of r²SCAN+rVV10's value. RPBE, without dispersion, has the same sign as r²SCAN+rVV10."}], "notes": ["With 2 NMe₂, 1 of the surface's own O has changed site. That state's energy includes this, on which the methods can differ much.", "Around the vacancy, 1 of the surface's own O has changed site. That state's energy includes this, on which the methods can differ much.", "The energies of leaving and removal are to the vacancy at the atom's own site. Adding the energy of healing gives them once its neighbours have moved."], "states": {"about": "All of these are r²SCAN+rVV10's, unless a key names another method. An atom's number is its place in the cell, and a bonded neighbour is any atom within about 1.3 times the sum of the covalent radii. A slab's gap and edges are those of the whole thin slab at its k-points, surface states and underside included, so they aren't the material's own. Where a molecule has no bound empty level, its LUMO is a state of its box. The dipole is the whole cell's, and is positive where its positive end is on top. Numbers differ from state to state. Positions are those of the reacting atom, its ligands and their bonded neighbours, or of the atoms around a vacancy, with the vacuum along +z.", "each": [{"state": "the starting surface", "formula": "Al₃₆O₃₆F₃₆", "other_starts_relaxed_by_dft_lie_higher_by_eV": [0.05, 0.17, 0.21], "bonded_neighbours_Å": {"Al1": "F51 1.67, F59 1.93, F38 1.97, F57 2.10, O92 1.83, O83 1.92"}, "bonds_that_tie_it_to_the_surface_Å": {"Al1": [1.83, 1.92, 1.93, 1.97, 2.1]}, "bader_charges_e": {"Al1": 2.63}, "gap_eV": {"r²SCAN+rVV10": 4.72, "HSE06-D3(BJ)": 5.81}, "band_edges_from_the_vacuum_eV": {"r²SCAN+rVV10": {"highest_filled": -8.17, "lowest_empty": -3.46}, "HSE06-D3(BJ)": {"highest_filled": -9.03, "lowest_empty": -3.23}}, "dipole_e_Å": -0.18, "positions_Å": "Al1 8.30 4.44 13.32; F38 10.25 4.76 13.24; F51 8.59 3.05 14.20; F57 8.59 6.01 14.68; F59 6.50 4.71 13.95; O83 7.48 3.70 11.75; O92 8.21 5.95 12.31"}, {"state": "the surface with 1 NMe₂ on its Al atom and 1 F fewer", "formula": "Al₃₆C₂H₆NO₃₆F₃₅", "other_starts_relaxed_by_dft_lie_higher_by_eV": [0.11, 0.11, 0.24, 0.43, 0.75], "bonded_neighbours_Å": {"Al1": "F51 1.68, F38 1.93, F58 1.97, O91 1.85, O82 1.99, N108 2.12"}, "bonds_that_tie_it_to_the_surface_Å": {"Al1": [1.85, 1.93, 1.97, 1.99]}, "ligands'_bonds_to_metal_atoms_Å": ["NMe₂: N108–Al1 2.12, N108–Al3 1.90"], "rise_from_its_starting_place_Å": 0.07, "bader_charges_e": {"Al1": 2.61, "N108": -1.51, "sum over the ligands": -0.78}, "gap_eV": {"r²SCAN+rVV10": 4.49, "HSE06-D3(BJ)": 5.47}, "dipole_e_Å": 0.23}, {"state": "the surface with 2 NMe₂ on its Al atom and 2 F fewer", "formula": "Al₃₆C₄H₁₂N₂O₃₆F₃₄", "other_starts_relaxed_by_dft_lie_higher_by_eV": [0.0, 0.4, 0.4], "bonded_neighbours_Å": {"Al1": "O90 1.86, O81 1.96, F38 1.91, F57 1.91, N107 2.08, N116 2.21"}, "bonds_that_tie_it_to_the_surface_Å": {"Al1": [1.86, 1.91, 1.91, 1.96]}, "ligands'_bonds_to_metal_atoms_Å": ["NMe₂: N107–Al1 2.08, N107–Al30 1.99", "NMe₂: N116–Al1 2.21, N116–Al3 1.93"], "rise_from_its_starting_place_Å": 0.1, "bader_charges_e": {"Al1": 2.58, "N107": -1.49, "N116": -1.47, "sum over the ligands": -1.59}, "gap_eV": {"r²SCAN+rVV10": 4.63, "HSE06-D3(BJ)": 5.6}, "band_edges_from_the_vacuum_eV": {"r²SCAN+rVV10": {"highest_filled": -7.24, "lowest_empty": -2.6}, "HSE06-D3(BJ)": {"highest_filled": -7.93, "lowest_empty": -2.33}}, "dipole_e_Å": 0.49, "positions_Å": "Al1 8.28 4.43 13.42; Al3 8.01 7.33 13.61; Al30 7.66 0.92 14.09; F38 10.16 4.49 13.09; F57 6.45 4.64 13.96; O81 7.50 3.68 11.79; O90 8.19 5.94 12.34; N107 8.38 2.70 14.58; C108 9.77 2.53 15.08; C109 7.52 2.89 15.80; H110 10.47 2.41 14.25; H111 9.85 1.67 15.74; H112 10.09 3.41 15.65; H113 7.76 3.82 16.30; H114 7.69 2.07 16.51; H115 6.47 2.89 15.53; N116 8.74 6.05 14.86; C117 8.12 6.16 16.19; C118 10.17 6.39 15.04; H119 7.07 5.85 16.17; H120 8.15 7.19 16.56; H121 8.65 5.54 16.93; H122 10.74 5.58 15.51; H123 10.65 6.65 14.09; H124 10.27 7.28 15.68"}, {"state": "HNMe₂", "formula": "C₂H₇N", "bonded_neighbours_Å": {"H1": "N2 1.01"}, "bader_charges_e": {"H1": 0.34, "N2": -1.03}}, {"state": "HF", "formula": "HF", "bonded_neighbours_Å": {"H1": "F2 0.92"}, "bader_charges_e": {"H1": 0.72, "F2": -0.72}}, {"state": "the surface without its Al atom and 3 F", "formula": "Al₃₅O₃₆F₃₃", "other_starts_relaxed_by_dft_lie_higher_by_eV": [0.07, 0.2, 0.29, 0.48], "bonded_neighbours_Å": {"F53": "Al2 1.87, Al7 2.02, Al22 2.11", "F55": "Al20 1.65", "O79": "Al6 1.68, Al22 1.73", "F37": "Al30 1.81, Al2 2.04", "Al22": "O79 1.73, O78 1.76, O81 1.82, O70 1.88, F53 2.11", "Al2": "O77 1.79, O100 1.83, O98 1.85, F53 1.87, F37 2.04", "Al30": "O94 1.76, O83 1.76, F37 1.81, F41 1.97, F54 2.11", "Al7": "O77 1.74, O97 1.76, O70 1.77, O83 1.82, F53 2.02"}, "gap_eV": {"r²SCAN+rVV10": 4.29, "HSE06-D3(BJ)": 5.41}, "dipole_e_Å": -0.19, "positions_Å": "Al2 20.20 7.27 13.61; Al7 21.09 7.03 10.95; Al22 18.78 5.18 10.91; Al30 23.31 5.81 12.74; F37 21.96 6.26 13.87; F53 20.14 5.91 12.34; F55 18.23 4.63 14.16; O79 19.24 3.65 11.57"}, {"state": "AlF(NMe₂)₂", "formula": "AlC₄H₁₂N₂F", "bonded_neighbours_Å": {"Al1": "F2 1.65, N3 1.76, N12 1.76"}, "bader_charges_e": {"Al1": 2.5, "F2": -0.89, "N3": -1.53, "N12": -1.53}, "homo_lumo_gap_eV": {"r²SCAN+rVV10": 4.43, "HSE06-D3(BJ)": 5.03}, "positions_Å": "Al1 8.96 8.54 8.85; F2 7.75 7.78 9.67; N3 8.49 9.85 7.76; C4 9.37 10.85 7.19; C5 7.11 10.04 7.35; H6 9.02 11.86 7.44; H7 9.41 10.78 6.10; H8 10.39 10.75 7.58; H9 6.75 11.03 7.64; H10 6.47 9.29 7.81; H11 7.01 9.95 6.26; N12 10.61 7.98 9.15; C13 10.92 7.12 10.28; C14 11.77 8.26 8.35; H15 10.03 6.89 10.86; H16 11.65 7.59 10.95; H17 11.35 6.16 9.94; H18 12.25 7.33 8.01; H19 12.53 8.83 8.91; H20 11.51 8.83 7.46"}, {"state": "AlF₃", "formula": "AlF₃", "bonded_neighbours_Å": {"Al1": "F4 1.63, F3 1.63, F2 1.63"}, "bader_charges_e": {"Al1": 2.6, "F4": -0.87}}, {"state": "the surface without its Al atom and 3 F, with its other metal atoms free to change sites", "formula": "Al₃₅O₃₆F₃₃", "other_starts_relaxed_by_dft_lie_higher_by_eV": [0.17, 0.2, 0.35, 0.63, 0.95, 1.04], "bonded_neighbours_Å": {"Al34": "F50 1.65, O79 1.75, O88 1.78, O98 1.83", "F50": "Al34 1.65", "O88": "Al34 1.78, Al7 1.92, Al2 2.00, Al22 2.03", "O79": "Al34 1.75, Al6 1.76, Al22 1.91", "Al2": "O77 1.76, O98 1.86, O88 2.00, F54 1.80, F37 1.88", "F37": "Al30 1.85, Al2 1.88", "Al20": "F40 1.66, O81 1.78, O86 1.79, O98 1.84", "Al30": "O83 1.74, O94 1.74, F37 1.85, F41 1.93, F55 2.10"}, "gap_eV": {"r²SCAN+rVV10": 4.68, "HSE06-D3(BJ)": 5.76}, "dipole_e_Å": -0.18}, {"state": "(AlF(NMe₂)₂)₂", "formula": "Al₂C₈H₂₄N₄F₂", "other_starts_relaxed_by_dft_lie_higher_by_eV": [0.06], "bonded_neighbours_Å": {"Al1": "F2 1.67, N3 1.78, N23 1.94, N12 1.94", "Al21": "F22 1.67, N32 1.78, N12 1.95, N23 1.95"}, "bader_charges_e": {"Al1": 2.53, "Al21": 2.53, "F22": -0.89, "N32": -1.5}}, {"state": "Ga(NMe₂)₃", "formula": "GaC₆H₁₈N₃", "bonded_neighbours_Å": {"Ga1": "N11 1.81, N20 1.81, N2 1.81"}, "bader_charges_e": {"Ga1": 1.65, "N20": -1.27}}, {"state": "GaF(NMe₂)₂", "formula": "GaC₄H₁₂N₂F", "bonded_neighbours_Å": {"Ga1": "F2 1.76, N3 1.79, N12 1.79"}, "bader_charges_e": {"Ga1": 1.75, "F2": -0.75, "N12": -1.28}}]}, "run_times": ["r²SCAN+rVV10 relaxation in our DFT code, with the learned potential PET-MAD choosing the steps, 27 runs (104 to 124 atoms): 40 to 580 s each on 16 vCPUs (AMD EPYC, AMD EPYC 9755, Intel Xeon, Intel Xeon 6975P-C).", "r²SCAN+rVV10 single point in our DFT code, with a search for lower electronic states, 27 runs (104 to 124 atoms): 45 to 262 s each on 16 vCPUs (AMD EPYC, AMD EPYC 9755, Intel Xeon, Intel Xeon Platinum 8259CL).", "search for low forms with the learned potential PET-MAD and D3(BJ), 12 runs (104 to 124 atoms): 747 to 4,035 s each on 16 vCPUs (AMD EPYC, Intel Xeon).", "search for low forms with the learned potential PET-MAD and D3(BJ) (108 atoms): 3,454 s on 32 vCPUs (AMD EPYC).", "rev-vdW-DF2 single point in our DFT code, with a search for lower electronic states, 5 runs (104 to 124 atoms): 70 to 118 s each on 16 vCPUs (AMD EPYC, AMD EPYC 9755).", "RPBE single point in our DFT code, with a search for lower electronic states, 5 runs (104 to 124 atoms): 40 to 63 s each on 16 vCPUs (AMD EPYC, AMD EPYC 9755).", "HSE06-D3(BJ) single point in our DFT code, with a search for lower electronic states, 4 runs (104 to 116 atoms): 12 to 19 s each on one H100.", "ωB97M-V single point in our DFT code, with a search for lower electronic states, 4 runs (104 to 116 atoms): 28 to 36 s each on one H100.", "HSE06-D3(BJ) single point in our DFT code, with a search for lower electronic states (124 atoms): 478 s on 16 vCPUs (Intel Xeon).", "ωB97M-V single point in our DFT code, with a search for lower electronic states (124 atoms): 1,182 s on 16 vCPUs (Intel Xeon).", "search for a molecule's low forms with the learned potential OrbMol-v2, 7 runs (2 to 39 atoms): 16 to 147 s each on 8 vCPUs (AMD EPYC, Intel Xeon).", "r²SCAN+rVV10 relaxation of a molecule in our DFT code, with the learned potential OrbMol-v2 choosing the steps, 8 runs (2 to 40 atoms): 12 to 54 s each on 16 vCPUs (AMD EPYC).", "r²SCAN+rVV10 single point of a molecule in our DFT code, with a search for lower electronic states, 3 runs (2 to 10 atoms): 29 to 39 s each on 8 vCPUs (AMD EPYC).", "rev-vdW-DF2 single point of a molecule in our DFT code, with a search for lower electronic states, 4 runs (2 to 20 atoms): 18 to 30 s each on 8 vCPUs (AMD EPYC).", "RPBE single point of a molecule in our DFT code, with a search for lower electronic states, 4 runs (2 to 20 atoms): 9 to 17 s each on 8 vCPUs (AMD EPYC).", "HSE06-D3(BJ) single point of a molecule in our DFT code, with a search for lower electronic states, 3 runs (2 to 10 atoms): 19 to 29 s each on 8 vCPUs (AMD EPYC).", "ωB97M-V single point of a molecule in our DFT code, with a search for lower electronic states, 3 runs (2 to 10 atoms): 63 to 83 s each on 8 vCPUs (AMD EPYC).", "a run of our DFT code that needed more memory (20 atoms): 30 s on 8 vCPUs (AMD EPYC).", "r²SCAN+rVV10 single point of a molecule in our DFT code, with a search for lower electronic states, 5 runs (20 to 40 atoms): 36 to 97 s each on 16 vCPUs (AMD EPYC, Intel Xeon).", "HSE06-D3(BJ) single point of a molecule in our DFT code, with a search for lower electronic states (20 atoms): 99 s on 16 vCPUs (Intel Xeon).", "ωB97M-V single point of a molecule in our DFT code, with a search for lower electronic states, 3 runs (20 to 28 atoms): 17 to 29 s each on one H200.", "rev-vdW-DF2 single point of a molecule in our DFT code, with a search for lower electronic states, 3 runs (20 to 40 atoms): 24 to 41 s each on 16 vCPUs (AMD EPYC).", "RPBE single point of a molecule in our DFT code, with a search for lower electronic states, 3 runs (20 to 40 atoms): 15 to 30 s each on 16 vCPUs (AMD EPYC).", "HSE06-D3(BJ) single point of a molecule in our DFT code, with a search for lower electronic states, 3 runs (20 to 40 atoms): 13 to 17 s each on one H200.", "a run of our DFT code that needed more memory (40 atoms): 242 s on 16 vCPUs (AMD EPYC 9755).", "ωB97M-V single point of a molecule in our DFT code, with a search for lower electronic states (40 atoms): 254 s on 32 vCPUs (Intel Xeon)."]}